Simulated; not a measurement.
{"formula": "Sc4AuC2", "space_group": "Cmcm", "property": "altermagnetism and spin splitting", "method": {"name": "r²SCAN", "program": "dft", "known_error": "Its classing of a given order agreed with a second analysis for all 137 antiferromagnets in our tests, so it is as sure as the calculated order and structure."}, "notes": ["The values leave out spin–orbit coupling.", "The remaining notes are on the crystal's structure and ground state.", "r²SCAN can give a metal moments that are too large, or that the real one lacks, and can choose the wrong order."], "values": {"is_altermagnet": false, "largest_spin_moment_within_a_sphere_μB": 0.18}, "structure": {"cell": {"a": 3.419, "b": 11.3, "c": 12.037}, "sites": [["Sc", "4a", 0, 0, 0], ["Sc", "4c", 0, 0.4236, 0.25], ["Sc", "8f", 0, 0.2613, 0.6012], ["Au", "4c", 0, 0.1136, 0.25], ["C", "8f", 0, 0.3652, 0.0618]], "relaxed_in": "r²SCAN", "starting_structure": "a calculated one from the Alexandria database"}, "ground_state": {"method": "r²SCAN", "program": "dft", "energy_above_hull_meV_per_atom": 72, "magnetic_order": "antiferromagnetic"}, "notes_on_the_results": {"notes": ["In the calculated order, spins are parallel out to 3.57 Å, and opposed in all of the Sc1–Sc2 pairs at 5.65 Å and in all of the Sc1–Sc1 pairs at 5.90 Å. An element's sites are numbered as they come in the structure. The real crystal's pattern can be another.", "It isn't an altermagnet, since a translation takes one spin's atoms to the other's, which makes the two spins' bands the same at every k-point. None of the orders that were searched is one."]}}